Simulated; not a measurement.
{"formula": "K3U3GeS8", "space_group": "R-3m", "property": "magnetic ground state among collinear orders", "method": {"name": "r²SCAN+rVV10", "program": "dft", "known_error": "On compounds of Ce, Yb and the actinides in our tests, it told rightly whether a magnet has a net moment or is an antiferromagnet in 29 of 41, and gave moments to 30 of 43 that have no magnetic order. Its competing phases and elements may have used any of our builds. Put on one zero, their energies agreed within 0.13 meV per atom in nine of ten, but about one magnetic run in fifty ended in another state."}, "notes": ["The moments are spins alone, and a site's is that within a sphere whose radius is about 0.4 of its atom's shortest bond.", "A label such as S1 counts that element's sites, in the structure's order.", "The values with spin–orbit coupling rest on a further run, with no atom moved and the spins started along c. All the others leave it out. A small change in an actinide's spin doesn't show that the coupling matters little.", "The polarisation is averaged over about 0.1 eV.", "A partly filled 5f shell has several states in r²SCAN, and a calculation can end in one that is up to 0.1 eV per atom above the lowest, with another gap and another ranking of the magnetic orders.", "The moments on uranium are the spins alone, without the orbital moment, which opposes the spin and is usually as large or larger. The real moments on uranium, and their order, may be quite different, or they may vanish.", "r²SCAN+rVV10 can give a metal moments that are too large, or that the real one lacks, and can choose the wrong order."], "caution": "Some of these results are doubtful; see the notes after them.", "structure": {"cell": {"a": 8.087, "c": 21.753}, "sites": [["K", "9d", 0.5, 0, 0.5], ["U", "9e", 0.5, 0, 0], ["Ge", "3a", 0, 0, 0], ["S", "6c", 0, 0, 0.2646], ["S", "18h", 0.1657, 0.8343, 0.6014]], "relaxed_in": "r²SCAN+rVV10", "starting_structure": "a calculated one from the Alexandria database"}, "values": {"magnetic_order": "ferromagnetic", "kind_of_order_is_decided_in_this_method": false, "net_moment_μB_per_formula_unit": 7.0, "magnetisation_T": 0.2, "site_moments_μB": {"U": 2.14, "S1": -0.05, "S2": -0.06}, "spin_polarisation_at_fermi_level_percent": 100, "whole_band_gap_of_the_insulating_spin_eV": 2.39, "with_spin_orbit": {"sizes_of_spin_moments_μB": {"U": 2.0}, "net_spin_moment_μB_per_formula_unit": 6.65}, "without_it_on_the_same_k_points": {"sizes_of_spin_moments_μB": {"U": 2.14}, "net_spin_moment_μB_per_formula_unit": 7.0}, "list_of_orders": [{"order": "parallel spins", "energy_meV_per_magnetic_atom": 0}, {"order": "spins opposed in none of the U–U pairs at 4.04 Å and all at 7.62 Å", "energy_meV_per_magnetic_atom": 0.1}, {"order": "spins opposed in 1/3 of the U–U pairs at 4.04 Å and 2/3 at 7.62 Å", "energy_meV_per_magnetic_atom": 66}, {"order": "spins opposed in 1/3 of the U–U pairs at 4.04 Å and 5/6 at 7.62 Å", "energy_meV_per_magnetic_atom": 69}]}, "ground_state": {"method": "r²SCAN+rVV10", "program": "dft", "energy_above_hull_meV_per_atom": 57}, "notes_on_the_results": {"notes": ["By their coarse meshes of k-points, the list's energies can be several meV off.", "The magnetic order is undecided, since the lowest states are too close to rank with confidence. One of them has opposed spins and no net moment, and the values are for another.", "This is the lowest state found from eight collinear starts. The list's distances and energies, per U, are from rougher runs with fewer k-points, on the structure relaxed from parallel spins. With the full k-points, and relaxed only where that promised a gain, the best other state lies 0.1 meV per U higher. The list leaves out further states, from +80 up.", "It is a half-metal, with its gap in the minority spin. r²SCAN puts the filled 5f levels of uranium too high and the empty ones too low, which can close a gap, and then makes its magnetic order and spin polarisation unreliable."]}}